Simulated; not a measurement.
{"formula": "Cs2LiVF6", "space_group": "C2/m", "property": "relaxed structure and formation energy", "method": {"name": "r²SCAN+U (U = 1 eV on V)", "program": "dft", "known_error": "On oxides and halides with a U in our tests, it missed measured formation enthalpies by 0.03 eV per atom and volumes by 1% on average. Its competing phases and elements may have used any of our builds. Put on one zero, their energies agreed within 0.13 meV per atom in nine of ten, but about one magnetic run in fifty ended in another state."}, "notes": ["A learned potential took the relaxation's first steps, and DFT finished it. No distortion of lower symmetry was looked for, except any that an order of spins or orbitals brings, so the crystal may be unstable against one.", "The hull is built from a list of measured and predicted phases of these elements, in the same method. Most of those were relaxed by a learned potential and then loosely by DFT, which in a few left the potential's cell as it was.", "The energies of the metals with a U, and of O₂, F₂ and Cl₂, each have a shift that is fitted to measured formation enthalpies.", "In our tests on fluorides of Cr and Co, the method favoured the metal's higher valence by about 0.2 eV per metal atom, which bears on the energy above the hull.", "A label such as F1 counts that element's sites, in the structure's order.", "The formation energy is relative to bcc Cs, bcc Li, V's fitted energy and F₂'s fitted energy.", "Our list of phases has no other structure of this formula, so none was compared.", "In our tests on five chlorides and bromides, the gap in r²SCAN with a U was up to 1.5 eV too narrow. We have tested no fluoride, whose gap may be several eV too narrow.", "r²SCAN+U can choose the wrong magnetic order, or give one to a crystal that really has none.", "With a U, an order of the d orbitals can distort a crystal far more than it really does."], "caution": "Some of these results are doubtful; see the notes after them.", "structure": {"cell": {"a": 10.875, "b": 6.216, "c": 5.099, "beta": 90.23}, "sites": [["Cs", "4i", 0.333, 0, 0.2241], ["Li", "2a", 0, 0, 0], ["V", "2c", 0, 0, 0.5], ["F", "4i", 0.1399, 0, 0.745], ["F", "8j", 0.0704, 0.2118, 0.2672]], "relaxed_in": "r²SCAN+U (U = 1 eV on V)", "before_relaxation": {"source": "a calculated one, made by putting other elements into a structure from the Materials Project or the Crystallography Open Database and relaxing it with the learned potential PET-OMat", "space_group": "P-3m1", "cell": {"a": 6.37, "c": 5.222}, "sites": [["Cs", "2d", "1/3", "2/3", 0.2193], ["Li", "1a", 0, 0, 0], ["V", "1b", 0, 0, 0.5], ["F", "6i", 0.1398, 0.8602, 0.737]]}}, "values": {"formation_energy_eV_per_atom": -3.185, "energy_above_hull_meV_per_atom": 14, "band_gap_eV": 1.81, "gap_is_direct": true, "least_direct_gap_eV": 1.81, "density_g_per_cm3": 4.22, "volume_Å3_per_atom": 17.23, "magnetic_order": "ferromagnetic", "kind_of_order_is_decided_in_this_method": false, "net_moment_μB_per_formula_unit": 2.0, "dimensions_of_bonding": 3, "is_polar": false, "nearest_neighbours_Å": {"V–F": 1.93, "Li–F": 2.01, "Cs–F": 3.13}, "neighbours": {"Cs": "12 F at 3.13 to 3.39 Å [CsF₁₂ anticuboctahedron]", "Li": "6 F (2 at 2.01 and 4 at 2.04 Å) [LiF₆ octahedron, angles 80 to 100°]", "V": "6 F (4 at 1.93 and 2 at 1.96 Å) [VF₆ octahedron, angles 85 to 95°]", "F1": "1 V at 1.96 Å, 1 Li at 2.01 Å and 4 Cs (2 at 3.13, 1 at 3.22 and 1 at 3.39 Å)", "F2": "1 V at 1.93 Å, 1 Li at 2.04 Å and 4 Cs (2 at 3.15, 1 at 3.26 and 1 at 3.32 Å)"}, "shortest_distances_of_other_pairs_Å": {"Li–V": 2.55, "Cs–Li": 3.78, "Cs–V": 3.86}, "lowest_mixture_of_other_formulas": [{"formula": "Cs2VF5", "space_group": "P4/mmm", "share_of_atoms": 0.8, "formation_energy_eV_per_atom": -3.203, "structure_is_by_analogy": true}, {"formula": "LiF", "space_group": "Fm-3m", "share_of_atoms": 0.2, "formation_energy_eV_per_atom": -3.182, "structure_is_from": "the Materials Project"}], "energy_above_that_mixture_meV_per_atom": 14}, "notes_on_the_results": {"notes": ["Another state ties with parallel spins, which are shown by convention.", "The lowest orders that were compared lie within 1 meV per magnetic atom of each other, so in this method the crystal would order only below about 10 K, if at all, unless other pairs of spins couple more strongly.", "The crystal's structure is within 0.1 Å of space group P-3m1.", "The crystal's relaxation began in space group P-3m1 with 10 atoms in the primitive cell, and didn't keep that symmetry.", "Through its 6 F, Li shares faces with 2 V. Through its 6 F, V shares faces with 2 Li. That count leaves out Cs.", "The magnetic order is undecided, since the lowest states are too close to rank with confidence.", "The gap depends on the order: in r²SCAN+U and on the same k-points, another state, with opposed spins and no net moment, has a gap that is 0.08 eV wider.", "Occupations of the d shells' natural orbitals, out of 1 for each spin, with U = 1 eV on V: V, majority 0.99 × 2, 0.22, 0.20, 0.12 and minority 0.19, 0.18, 0.09, 0.08, 0.07.", "The electrons with a U may settle in several states, and this is the lowest that a search found in this cell. The orbitals with a U have less symmetry than the starting structure, and the atoms were free to follow.", "The band gap is direct, at the zone-boundary point k = (1, 0, −0.5). Both edges of the gap belong to the majority spin. The valence bands are as high at the zone-boundary point k = (0.5, 0.5, −0.5), to within 0.01 eV. Here k is in the reciprocal axes of the conventional cell."]}, "run_times": {"relaxation_and_ground_state": ["r²SCAN+U single point (10 atoms, 80 k-points, spin-polarised): 11 s on 4 vCPUs (AMD EPYC).", "r²SCAN+U search for the lowest filling of the orbitals, 3 runs (10 atoms, 18 k-points, spin-polarised, light settings): 12 to 81 s each on 4 vCPUs, summing to 2.0 min.", "r²SCAN+U single point, 17 runs: from 4 s (10 atoms, 50 k-points, light settings) to 25 s (10 atoms, 80 k-points, spin-polarised) on 4 vCPUs, summing to 3.0 min.", "r²SCAN+U single point, 3 runs (20 atoms, spin-polarised): from 10 s (32 k-points, light settings) to 21 s (120 k-points) on 16 vCPUs (Intel Xeon), summing to 44 s.", "r²SCAN+U relaxation (10 atoms, 80 k-points, spin-polarised, 7 steps): 21 s on 4 vCPUs (AMD EPYC).", "r²SCAN+U relaxation, 4 runs (10 atoms, spin-polarised): from 14 s to 27 s (both of those: 240 k-points, 2 steps) on 16 vCPUs, summing to 79 s.", "r²SCAN+U single point with band energies, 2 runs (10 atoms, 240 k-points, spin-polarised): 15 s (bands at 45 k-points) and 16 s (bands at 107 k-points) on 16 vCPUs (Intel Xeon).", "Together these used 63 vCPU-minutes."]}}